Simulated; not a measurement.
{"formula": "Pb3CdSe4", "space_group": "R-3m", "property": "band gap", "method": {"name": "HSE06, without phonons or spin–orbit coupling, but for the values that name the coupling", "program": "dft", "known_error": "In our tests on 56 compounds of Tl, Pb or Bi, HSE06 without spin–orbit coupling missed the measured gap by 0.5 eV on average, and was usually too wide."}, "notes": ["The change that spin–orbit coupling makes to the gap is from HSE06 made self-consistent with it.", "The gap with the coupling is the one to compare with measurement.", "In our tests on 16 gaps under 4 eV, HSE06 with the coupling was 0.2 eV narrower than measured on average, and it can be 1 eV narrower in an ionic crystal.", "Coordinates of k are in the reciprocal axes of the conventional cell.", "The remaining notes are on the crystal's structure and ground state.", "The ground state's two gaps alone don't show whether spin–orbit coupling has inverted the bands."], "caution": "Some of these results are doubtful; see the notes after them.", "structure": {"cell": {"a": 4.254, "c": 41.699}, "sites": [["Pb", "3a", 0, 0, 0], ["Pb", "6c", 0, 0, 0.2466], ["Cd", "3b", 0, 0, 0.5], ["Se", "6c", 0, 0, 0.1307], ["Se", "6c", 0, 0, 0.3768]], "relaxed_in": "r²SCAN+rVV10", "starting_structure": "a calculated one from the Materials Project"}, "values": {"band_gap_eV": 0.89, "gap_type": "direct", "valence_top_at": "zone-boundary point k = (0, 0, 1.5)", "conduction_bottom_at": "zone-boundary point k = (0, 0, 1.5)", "least_direct_gap_eV": 0.89, "band_gap_with_spin_orbit_eV": 0.46, "least_direct_gap_with_spin_orbit_eV": 0.46}, "ground_state": {"method": "r²SCAN+rVV10", "program": "dft", "energy_above_hull_meV_per_atom": 24, "band_gap_eV": 0.73, "band_gap_with_spin_orbit_eV": 0.33, "magnetic_order": "none"}, "notes_on_the_results": {"notes": ["In so narrow a gap the coupling may have inverted the bands, which this calculation doesn't check."]}, "run_times": {"this_property": ["HSE06 single point with band energies (8 atoms, 100 k-points, bands at 3 k-points): 37 s on 16 vCPUs (AMD EPYC).", "HSE06+SOC single point with band energies (8 atoms, 100 k-points, bands at 1 k-point): 4.8 min on 32 vCPUs (Intel Xeon).", "Together these used 2.7 vCPU-hours."]}}